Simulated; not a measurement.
{"formula": "RbC10", "space_group": "Im-3", "property": "electric field gradients and quadrupole couplings", "method": {"name": "r²SCAN", "program": "dft", "known_error": "In our tests on 74 crystals, 83 quadrupole couplings of various elements lay typically 10% from the measured ones, and within 25% four times in five, though small ones can be far off."}, "notes": ["The gradients are for atoms at rest. Vzz is the tensor's principal value of largest size. A coupling is the size of eQVzz/h, for the isotope's tabulated quadrupole moment Q (Stone, IAEA, INDC(NDS)-0833, 2021). A site's number counts its element's sites in the structure's order."], "caution": "Some of these results are doubtful; see the notes after them.", "values": {"sites": {"Rb": {"Vzz_1e21_V_per_m2": -2.92, "asymmetry": 0.99, "isotope": "87Rb", "quadrupole_coupling_size_MHz": 9.44, "highest_NQR_line_MHz": 5.44}, "C1": {"Vzz_1e21_V_per_m2": 1.18, "asymmetry": 0.0}, "C2": {"Vzz_1e21_V_per_m2": 1.26, "asymmetry": 0.07}, "C3": {"Vzz_1e21_V_per_m2": 1.15, "asymmetry": 0.18}}}, "structure": {"cell": {"a": 11.581}, "sites": [["Rb", "12e", 0.2199, 0, 0.5], ["C", "24g", 0, 0.0615, 0.301], ["C", "48h", 0.0621, 0.2237, 0.1995], ["C", "48h", 0.1007, 0.1235, 0.262]], "relaxed_in": "r²SCAN", "starting_structure": "a measured one from the Crystallography Open Database"}, "ground_state": {"method": "r²SCAN", "program": "dft", "energy_above_hull_meV_per_atom": 248, "magnetic_order": "none"}, "notes_on_the_results": {"notes": ["Where the asymmetry is near 1, Vzz's sign and axis say little.", "The remaining notes are on the crystal's structure and ground state.", "At its size, the gap in r²SCAN is typically 20 to 40% too narrow, by our tests, and can be under half the real one."]}, "run_times": {"this_property": ["r²SCAN single point with electric field gradients (66 atoms, 4×4×4 k-mesh): 16 s on 16 vCPUs (Intel Xeon)."]}}